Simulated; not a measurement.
{"material": "amorphous SiO₂/largely crystalline HfO₂ with an oxide layer of 75% Nb and 25% Ge", "family": "dipole layers between amorphous silica and largely crystalline hafnia", "design": {"dopant": "Ge", "codopant": "Nb", "share": 75}, "added_cations_1e14_per_cm2": {"Ge": 1.81, "Nb": 5.44}, "method": "Learned potentials made this structure. NEP89 quenched the two films, and PET-MAD relaxed them, and then, with every mass set to 25 u, melted the middle of the stack at 5000 K, held it at 3200 K for 4.5 ps, cooled it to 1400 K in 9 ps and then to 100 K, and relaxed it. r²SCAN at 500 eV (PAW, Γ point, dipole correction) then relaxed it for up to 12 steps, towards 0.12 eV/Å. Atoms tagged 0 stayed where the potentials put them, and those tagged 2 moved as one body. The undoped stacks' and crystalline oxides' values were calculated beforehand in the DFT code, with the same PAW files. A threshold shift is the vacuum step of a blank, which is the same stack with a layer of HfO₂, less this stack's.", "check_against_measurements": "This method missed its check: for six elements, differences between mean shifts were 0.32 V off, where 0.25 was allowed and predicting no change gives 0.44. That supports a large change's direction, and not its size. The other quantities are unchecked. No measured shift was compared for Ge. No measured shift was compared for Nb.", "limits": "There is no silicon channel, gate metal or fixed charge, and the layer was put at the interface by hand. The potentials have no explicit long-range electrostatics. PET-MAD's energies favour large dipoles more than r²SCAN's do, so it probably exaggerates differences between layers. The slab's free faces can set its gap. The melt's height is fixed by an assumed volume for each oxide, which the added thickness mostly repeats.", "note": "This is one small glass. Its step scatters from glass to glass by 0.6 to 1.2 V, depending on the layer, so only the mean of many is a prediction. A state's shares are as the DFT code divides it among the atoms, and another division would give other shares.", "zero_of_the_shifts": "The blank only adds HfO₂ to HfO₂, which should shift nothing, yet its vacuum step lies 0.26 ± 0.05 V from that of the stack with no layer, for an unknown cause. So the zero of these shifts is unsure by about that much, and those from the blank were mostly more negative than the measured ones. This layer's mean shift is negative from the blank and positive from the stack with no layer, so the calculation doesn't show which way it moves a threshold.", "threshold_shift_of_all_cells_V": {"mean": -0.16, "standard_error": 0.061, "cells": 126, "mean_from_the_stack_with_no_layer": 0.1}, "r2SCAN": {"vacuum_step_hafnia_less_silica_eV": -0.755, "slab_gap_eV": 3.108, "highest_filled_state_shares": {"O": 0.94, "Si": 0.0, "Hf": 0.04, "Ge": 0.0, "Nb": 0.01}, "lowest_empty_state_shares": {"O": 0.3, "Si": 0.0, "Hf": 0.05, "Ge": 0.0, "Nb": 0.65}, "threshold_shift_V": -0.041, "largest_force_left_eV_per_angstrom": 0.209, "dopants": {"Ge": {"effective_coordination_number": 4.43, "oxygen_bond_angstrom": 1.793, "share_of_its_oxygens_on_Si": 0.11, "share_of_its_oxygens_on_Hf": 0.67}, "Nb": {"effective_coordination_number": 4.68, "oxygen_bond_angstrom": 1.925, "share_of_its_oxygens_on_Si": 0.08, "share_of_its_oxygens_on_Hf": 0.64}}, "Si_O_Si_bridges": 46, "oxygens_on_one_Si": 4, "O_O_bonds": 0}, "structure_from_the_learned_potentials": {"cell_angstrom": [10.5, 10.5, 30.0], "elements": "O Si O O Si O O O Si O O O Si Si O O Si O O Si Si Si O O O O O O O Si Si O O Si O Si Si O Si O O O O O O O Si O O Si O Si O Si O Si O O O Si O O O Si O O Si Si O O O O O O Hf O O Hf O Hf O Hf O O Hf O O O O O O Hf O O Hf Hf O O Hf O Hf O O O O O O Hf Hf Hf O Hf O Hf Hf O Hf O O O O Hf O O O Hf Hf O O Hf O O O Hf O O Hf O O O Hf O O O O Ge O O O O O O O O Nb Nb Nb O O Nb O Ge O O O O Nb O Nb O O", "tags": "111010011110011110000000011011011100110100001000111110100110100100001011222122221211212122112121111122112111112221121122112212211222121112221221111111111111111111111111111", "positions_angstrom": [[5.575, 9.663, 15.59], [9.958, 8.712, 13.715], [6.019, 6.237, 9.192], [5.727, 4.44, 7.493], [4.376, 8.079, 11.951], [9.86, 3.636, 6.093], [4.069, 10.345, 7.832], [8.594, 8.737, 12.868], [1.924, 1.767, 11.009], [7.072, 4.065, 9.982], [5.837, 8.099, 12.69], [3.89, 1.062, 5.489], [5.192, 7.603, 6.277], [6.154, 1.133, 11.12], [0.701, 4.87, 9.858], [3.246, 5.723, 9.26], [1.656, 6.071, 9.393], [2.062, 2.992, 5.842], [9.553, 6.292, 6.251], [6.739, 4.906, 8.651], [4.602, 10.347, 6.287], [10.162, 10.208, 6.719], [0.714, 2.523, 8.03], [4.682, 3.587, 5.405], [3.867, 2.398, 7.748], [6.997, 10.452, 13.652], [0.862, 5.615, 12.38], [0.279, 1.008, 5.922], [8.936, 2.334, 9.33], [8.157, 8.334, 9.42], [3.622, 2.554, 6.128], [1.515, 7.28, 10.466], [4.91, 1.439, 12.121], [7.084, 9.191, 12.501], [6.201, 0.14, 6.454], [4.479, 6.776, 9.121], [1.573, 7.075, 12.1], [0.511, 1.253, 10.438], [4.22, 1.172, 8.774], [3.044, 1.375, 9.896], [7.399, 4.626, 5.517], [4.439, 8.884, 5.579], [8.222, 4.952, 7.964], [5.248, 6.187, 5.483], [5.62, 1.307, 9.564], [1.017, 6.368, 7.959], [5.783, 4.693, 5.901], [9.318, 7.638, 8.587], [6.665, 0.376, 17.487], [0.494, 4.384, 11.384], [3.81, 9.561, 12.114], [3.723, 0.513, 12.744], [10.26, 10.283, 14.196], [8.778, 4.847, 6.418], [6.692, 10.12, 11.207], [7.301, 9.563, 6.957], [8.658, 9.953, 6.178], [1.67, 3.281, 11.525], [3.17, 7.103, 12.514], [10.303, 7.266, 7.343], [7.401, 2.101, 11.483], [10.142, 0.188, 8.273], [4.367, 7.405, 7.648], [8.258, 3.125, 10.582], [7.586, 9.566, 8.56], [0.325, 8.695, 6.689], [10.347, 1.604, 9.041], [0.586, 2.57, 6.414], [9.451, 3.837, 11.458], [6.732, 8.081, 6.554], [7.727, 7.868, 10.793], [4.453, 7.822, 10.341], [8.779, 9.322, 22.58], [5.28, 6.599, 22.78], [1.781, 8.073, 24.165], [6.925, 4.029, 17.873], [3.522, 1.677, 24.589], [0.027, 0.237, 23.059], [5.273, 4.07, 22.583], [0.027, 5.486, 23.066], [4.812, 4.989, 18.893], [5.282, 8.072, 24.17], [3.411, 5.13, 20.927], [7.036, 5.103, 20.586], [7.028, 0.235, 23.066], [0.168, 4.464, 16.186], [7.026, 1.675, 24.594], [1.456, 4.508, 18.668], [0.03, 9.368, 24.532], [1.778, 6.598, 22.778], [3.651, 7.735, 20.972], [8.666, 3.636, 20.483], [1.777, 1.349, 22.773], [2.166, 9.698, 18.896], [8.774, 2.822, 24.17], [1.911, 8.748, 20.637], [6.91, 10.44, 20.91], [10.421, 2.502, 20.569], [8.873, 8.749, 20.471], [3.174, 3.396, 16.44], [1.774, 2.821, 24.167], [7.033, 9.368, 24.543], [5.64, 1.948, 15.566], [8.234, 5.805, 16.635], [3.53, 6.929, 24.589], [8.231, 2.137, 15.686], [3.705, 8.146, 17.081], [5.231, 3.672, 20.406], [8.64, 3.76, 16.906], [0.125, 6.17, 19.146], [0.026, 1.674, 24.59], [3.528, 5.486, 23.064], [8.779, 6.599, 22.778], [3.517, 0.957, 19.322], [1.66, 3.537, 20.477], [8.777, 1.352, 22.777], [10.293, 0.952, 19.024], [0.112, 5.1, 20.929], [3.532, 9.371, 24.541], [0.031, 6.926, 24.594], [3.428, 10.357, 21.001], [6.954, 5.896, 18.556], [5.285, 9.32, 22.584], [5.278, 1.348, 22.78], [6.94, 2.561, 20.785], [8.781, 8.072, 24.167], [7.027, 5.484, 23.068], [8.776, 7.219, 18.875], [0.152, 7.712, 20.533], [3.527, 0.235, 23.063], [7.018, 4.117, 24.544], [1.784, 9.32, 22.58], [1.884, 9.284, 15.546], [5.274, 2.823, 24.169], [7.172, 7.853, 20.903], [0.149, 10.29, 20.803], [5.455, 8.727, 20.66], [8.768, 4.072, 22.586], [7.032, 6.925, 24.595], [1.774, 4.07, 22.583], [8.856, 7.731, 16.658], [0.02, 4.117, 24.54], [3.523, 4.12, 24.541], [3.464, 2.591, 20.683], [5.162, 9.939, 19.093], [0.75, 0.186, 15.563], [2.247, 1.013, 12.365], [10.218, 2.382, 17.47], [0.716, 8.242, 12.788], [8.318, 9.627, 15.994], [0.35, 10.252, 17.262], [1.774, 1.919, 18.881], [5.278, 7.289, 19.15], [6.775, 7.778, 17.253], [3.882, 1.708, 15.836], [1.3, 3.354, 17.024], [6.922, 0.994, 19.289], [1.552, 1.727, 15.649], [2.217, 7.017, 19.068], [5.408, 9.076, 17.253], [0.382, 7.454, 17.399], [3.8, 6.345, 19.633], [5.258, 2.028, 19.078], [9.79, 7.676, 14.926], [8.486, 2.051, 19.007], [3.677, 0.601, 14.33], [7.235, 0.535, 15.438], [3.737, 0.528, 17.251], [1.888, 8.642, 17.295], [9.194, 4.676, 18.809], [8.68, 10.088, 19.036]]}, "structure_after_r2SCAN": {"cell_angstrom": [10.5, 10.5, 30.0], "elements": "O Si O O Si O O O Si O O O Si Si O O Si O O Si Si Si O O O O O O O Si Si O O Si O Si Si O Si O O O O O O O Si O O Si O Si O Si O Si O O O Si O O O Si O O Si Si O O O O O O Hf O O Hf O Hf O Hf O O Hf O O O O O O Hf O O Hf Hf O O Hf O Hf O O O O O O Hf Hf Hf O Hf O Hf Hf O Hf O O O O Hf O O O Hf Hf O O Hf O O O Hf O O Hf O O O Hf O O O O Ge O O O O O O O O Nb Nb Nb O O Nb O Ge O O O O Nb O Nb O O", "tags": "111010011110011110000000011011011100110100001000111110100110100100001011222122221211212122112121111122112111112221121122112212211222121112221221111111111111111111111111111", "positions_angstrom": [[5.489, 8.657, 15.804], [9.902, 8.073, 13.955], [6.031, 6.242, 9.208], [5.727, 4.44, 7.493], [4.38, 7.886, 11.956], [9.86, 3.636, 6.093], [4.069, 10.345, 7.832], [8.558, 8.14, 13.084], [1.939, 1.624, 11.03], [7.047, 4.01, 9.956], [5.876, 7.717, 12.544], [3.89, 1.062, 5.489], [5.192, 7.603, 6.277], [6.16, 0.971, 11.192], [0.764, 4.742, 9.838], [3.254, 5.707, 9.237], [1.652, 6.004, 9.394], [2.062, 2.992, 5.842], [9.553, 6.292, 6.251], [6.739, 4.906, 8.651], [4.602, 10.347, 6.287], [10.162, 10.208, 6.719], [0.714, 2.523, 8.03], [4.682, 3.587, 5.405], [3.867, 2.398, 7.748], [6.968, 9.813, 13.887], [0.878, 5.409, 12.388], [0.279, 1.008, 5.922], [8.906, 2.279, 9.301], [8.214, 8.387, 9.433], [3.622, 2.554, 6.128], [1.452, 7.157, 10.521], [4.919, 1.26, 12.198], [7.16, 8.787, 12.51], [6.201, 0.14, 6.454], [4.479, 6.776, 9.121], [1.578, 6.866, 12.145], [0.505, 1.186, 10.428], [4.22, 1.172, 8.774], [3.035, 1.328, 9.878], [7.399, 4.626, 5.517], [4.439, 8.884, 5.579], [8.222, 4.952, 7.964], [5.248, 6.187, 5.483], [5.605, 1.159, 9.628], [1.017, 6.368, 7.959], [5.783, 4.693, 5.901], [9.318, 7.638, 8.587], [6.619, -0.826, 17.825], [0.507, 4.226, 11.358], [3.884, 9.353, 12.309], [3.743, 0.338, 12.847], [10.148, 9.585, 14.612], [8.778, 4.847, 6.418], [6.762, 10.001, 11.416], [7.301, 9.563, 6.957], [8.658, 9.953, 6.178], [1.674, 3.127, 11.552], [3.189, 6.873, 12.467], [10.303, 7.266, 7.343], [7.376, 2.015, 11.467], [10.142, 0.188, 8.273], [4.367, 7.405, 7.648], [8.216, 3.048, 10.563], [7.586, 9.566, 8.56], [0.325, 8.695, 6.689], [10.347, 1.604, 9.041], [0.586, 2.57, 6.414], [9.443, 3.737, 11.406], [6.732, 8.081, 6.554], [7.864, 7.943, 10.842], [4.39, 7.831, 10.317], [8.682, 7.908, 22.941], [5.183, 5.185, 23.141], [1.684, 6.66, 24.526], [6.912, 3.285, 18.085], [3.425, 0.264, 24.95], [-0.07, -1.177, 23.42], [5.176, 2.656, 22.944], [-0.07, 4.072, 23.427], [4.622, 3.619, 19.355], [5.185, 6.659, 24.531], [3.232, 3.788, 21.34], [6.947, 3.808, 21.019], [6.931, -1.179, 23.428], [0.286, 3.41, 16.558], [6.929, 0.261, 24.955], [1.421, 3.28, 19.119], [-0.067, 7.955, 24.894], [1.681, 5.185, 23.138], [3.577, 6.387, 21.353], [8.6, 2.406, 20.802], [1.68, -0.064, 23.134], [2.101, 8.434, 19.22], [8.677, 1.408, 24.531], [1.844, 7.439, 20.958], [6.838, 9.071, 21.267], [10.305, 1.225, 20.919], [8.825, 7.526, 20.78], [3.243, 2.28, 17.03], [1.677, 1.407, 24.528], [6.936, 7.955, 24.904], [5.672, 0.887, 16.136], [8.513, 4.773, 16.602], [3.433, 5.515, 24.95], [8.23, 1.139, 16.049], [3.677, 7.009, 17.35], [5.134, 2.335, 20.797], [8.622, 2.83, 17.189], [0.104, 4.954, 19.486], [-0.07, 0.26, 24.951], [3.431, 4.072, 23.425], [8.682, 5.186, 23.14], [3.455, -0.345, 19.661], [1.6, 2.22, 20.861], [8.68, -0.062, 23.138], [10.195, -0.198, 19.351], [-0.011, 3.799, 21.282], [3.435, 7.958, 24.902], [-0.066, 5.513, 24.955], [3.383, 8.987, 21.334], [6.933, 4.964, 19.121], [5.188, 7.906, 22.945], [5.181, -0.066, 23.141], [6.895, 1.237, 21.131], [8.684, 6.659, 24.528], [6.93, 4.071, 23.429], [8.816, 6.092, 19.086], [0.058, 6.425, 20.907], [3.43, -1.178, 23.424], [6.921, 2.704, 24.905], [1.687, 7.906, 22.941], [1.86, 8.341, 15.83], [5.177, 1.409, 24.53], [7.099, 6.495, 20.932], [0.057, 8.98, 21.14], [5.335, 7.432, 20.956], [8.672, 2.658, 22.947], [6.935, 5.511, 24.956], [1.678, 2.656, 22.944], [8.904, 6.651, 16.831], [-0.077, 2.703, 24.901], [3.426, 2.706, 24.902], [3.399, 1.233, 21.077], [5.099, 8.659, 19.4], [0.692, -0.803, 15.977], [2.286, 0.804, 12.341], [10.183, 1.313, 17.857], [0.71, 7.919, 12.969], [8.195, 8.56, 16.204], [0.254, 9.128, 17.606], [1.703, 0.646, 19.294], [5.115, 5.974, 19.471], [6.761, 6.659, 17.589], [3.903, 0.694, 16.283], [1.29, 2.23, 17.425], [6.878, -0.278, 19.662], [1.588, 0.668, 16.116], [2.132, 5.745, 19.468], [5.404, 7.988, 17.445], [0.428, 6.324, 17.646], [3.673, 4.994, 20.034], [5.2, 0.754, 19.426], [9.866, 6.922, 15.076], [8.361, 0.887, 19.281], [3.674, 0.412, 14.428], [7.225, -0.426, 15.736], [3.681, -0.686, 17.562], [1.889, 7.534, 17.525], [9.135, 3.528, 19.151], [8.604, 8.926, 19.402]]}, "run_times": ["melt and quench of 2 cells with the learned potential PET-MAD, 64 runs (171 atoms): 3,231 to 6,951 s each on 4 vCPUs (AMD EPYC).", "r²SCAN relaxation, 127 runs (171 atoms): 97 to 907 s each on 16 vCPUs (AMD EPYC, Intel Xeon).", "HSE06 single point, 4 runs (171 atoms): 388 to 1,281 s each on 16 vCPUs (AMD EPYC, Intel Xeon)."]}